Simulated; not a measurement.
{"formula": "BaV2O6·H2O", "space_group": "P2_12_12_1", "property": "an insulator's band gap by Slater's half-occupation idea, a semilocal stand-in for GW", "method": {"name": "the DFT-1/2 method, starting from the crystal as relaxed in r²SCAN", "program": "VASP 6.6.1; Quantum ESPRESSO 7.5 for the free atoms' tabulated potentials", "run_in": "PBEsol-1/2", "in_general": "Ferreira, Marques and Teles's method (2008) adds to PBEsol the change in an atom's potential on losing half an electron, cut off to give the widest gap. It is self-consistent, without spin–orbit coupling. Against Tran and Blaha's measured gaps (2017), ours average 0.3 eV too wide for 32 semiconductors (at worst 1.0), and too narrow for five wide-gap oxides (0.5), seven wide-gap halides (1.0), and copper(I) oxide and halides (0.9). Quantum ESPRESSO's atomic code gives that change in the potential, and VASP the levels. Our own scripts trim the change, add it to the PAW data, choose the shells and radii, and find the band edges.", "caveats": ["Its base functional and its rule for d shells were kept here partly because the alternatives overshot measured gaps further, and this crystal may have been among those compared."]}, "values": {"band_gap_in_PBEsol-1/2_in_eV": 4.03, "excess_of_the_least_direct_gap_over_the_band_gap_in_PBEsol-1/2_in_eV": 0.01}, "structure": {"cell": {"a": 7.39, "b": 8.996, "c": 9.797}, "sites": [["Ba", "4a", 0.237, 0.1051, 0.4737], ["V", "4a", 0.0308, 0.7708, 0.6769], ["V", "4a", 0.2215, 0.4971, 0.4918], ["O", "4a", 0.0075, 0.2373, 0.6607], ["O", "4a", 0.0558, 0.5956, 0.5911], ["O", "4a", 0.1023, 0.3818, 0.3954], ["O", "4a", 0.1051, 0.8598, 0.3353], ["O", "4a", 0.1419, 0.6041, 0.0848], ["O", "4a", 0.1573, 0.3734, 0.8896], ["O", "4a", 0.2139, 0.8733, 0.6705], ["H", "4a", 0.0156, 0.8719, 0.2628], ["H", "4a", 0.152, 0.7599, 0.3258]], "relaxed_in": "r²SCAN", "starting_structure": "one from the Crystallography Open Database (Avtamonova et al., Izvestiya Akademii Nauk SSSR, Neorganicheskie Materialy, 1988), to which we added H by geometry"}, "notes_on_the_results": {"notes": ["Band gap in PBEsol-1/2, by VASP, on the structure that r²SCAN gave: 4.03 eV, indirect, from Γ to the zone-boundary point k = (0.5, 0.5, 0). The least direct gap is 4.04 eV, at Γ. Here k is in the reciprocal axes of the conventional cell.", "In plain PBEsol, the valence top's projection on the atoms' orbitals is 97% O p. Half an electron was taken from O 2p.", "The radius was scanned on a coarser k-mesh, where plain PBEsol gives a gap of 3.16 eV. With O 2p's potential cut off at 1.24, 1.45 and 1.70 Å, the gap is 3.95, 4.02 and 3.72 eV, so 1.38 Å was taken, at the peak of a curve through those.", "With the correction, the projection is 97% O p at the valence top, and 82% V d and 15% O p at the conduction bottom.", "Band gap in r²SCAN itself, by our DFT code in the ground state: 3.53 eV, indirect, from Γ to the zone-boundary point k = (0.5, 0.5, 0)."]}, "run_times": {"this_calculation": ["VASP, PBEsol-1/2 ground state and band-edge search, with the coarser runs that choose the correction (48 atoms, 3×3×3 k-mesh): 73 min on 16 vCPUs (AMD EPYC)."]}}